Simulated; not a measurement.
{"material": "amorphous SiO₂/largely crystalline HfO₂ with an oxide layer of In", "family": "dipole layers between amorphous silica and largely crystalline hafnia", "design": {"dopant": "In", "codopant": null, "share": 50}, "added_cations_1e14_per_cm2": {"In": 7.26}, "method": "Learned potentials made this structure. NEP89 quenched the two films, and PET-MAD relaxed them, and then, with every mass set to 25 u, melted the middle of the stack at 5000 K, held it at 3200 K for 4.5 ps, cooled it to 1400 K in 9 ps and then to 100 K, and relaxed it. r²SCAN at 500 eV (PAW, Γ point, dipole correction) then relaxed it for up to 12 steps, towards 0.12 eV/Å. Atoms tagged 0 stayed where the potentials put them, and those tagged 2 moved as one body. The undoped stacks' and crystalline oxides' values were calculated beforehand in the DFT code, with the same PAW files. A threshold shift is the vacuum step of a blank, which is the same stack with a layer of HfO₂, less this stack's.", "check_against_measurements": "This method missed its check: for six elements, differences between mean shifts were 0.32 V off, where 0.25 was allowed and predicting no change gives 0.44. That supports a large change's direction, and not its size. The other quantities are unchecked. No measured shift was compared for In.", "limits": "There is no silicon channel, gate metal or fixed charge, and the layer was put at the interface by hand. The potentials have no explicit long-range electrostatics. PET-MAD's energies favour large dipoles more than r²SCAN's do, so it probably exaggerates differences between layers. The slab's free faces can set its gap. The melt's height is fixed by an assumed volume for each oxide, which the added thickness mostly repeats.", "note": "This is one small glass. Its step scatters from glass to glass by 0.6 to 1.2 V, depending on the layer, so only the mean of many is a prediction. A state's shares are as the DFT code divides it among the atoms, and another division would give other shares.", "zero_of_the_shifts": "The blank only adds HfO₂ to HfO₂, which should shift nothing, yet its vacuum step lies 0.26 ± 0.05 V from that of the stack with no layer, for an unknown cause. So the zero of these shifts is unsure by about that much, and those from the blank were mostly more negative than the measured ones. This layer's mean shift is negative from the blank and positive from the stack with no layer, so the calculation doesn't show which way it moves a threshold.", "threshold_shift_of_all_cells_V": {"mean": -0.026, "standard_error": 0.066, "cells": 124, "mean_from_the_stack_with_no_layer": 0.25}, "r2SCAN": {"vacuum_step_hafnia_less_silica_eV": -0.897, "slab_gap_eV": 2.802, "highest_filled_state_shares": {"O": 0.96, "Si": 0.0, "Hf": 0.04, "In": 0.0}, "lowest_empty_state_shares": {"O": 0.54, "Si": 0.02, "Hf": 0.07, "In": 0.37}, "threshold_shift_V": 0.101, "largest_force_left_eV_per_angstrom": 0.145, "dopants": {"In": {"effective_coordination_number": 4.52, "oxygen_bond_angstrom": 2.118, "share_of_its_oxygens_on_Si": 0.32, "share_of_its_oxygens_on_Hf": 0.75}}, "Si_O_Si_bridges": 42, "oxygens_on_one_Si": 12, "O_O_bonds": 0}, "structure_from_the_learned_potentials": {"cell_angstrom": [10.5, 10.5, 29.0], "elements": "O Si O O Si O O O Si O O O Si Si O O Si O O Si Si Si O O O O O O O Si Si O O Si O Si Si O Si O O O O O O O Si O O Si O Si O Si O Si O O O Si O O O Si O O Si Si O O O O O O Hf O O Hf O Hf O Hf O O Hf O O O O O O Hf O O Hf Hf O O Hf O Hf O O O O O O Hf Hf Hf O Hf O Hf Hf O Hf O O O O Hf O O O Hf Hf O O Hf O O O Hf O O Hf O O O Hf O O O O O In O In O O O In O O In In In O O In In O O", "tags": "11101001111001111000000001101101110011010000100011111010011010010000101122212222121121212211212111112211211111222112112211221221122212111222122111111111111111111111", "positions_angstrom": [[3.074, 5.48, 12.464], [0.382, 8.489, 11.143], [5.942, 6.112, 9.215], [5.727, 4.44, 7.409], [6.826, 5.943, 14.372], [9.86, 3.636, 6.009], [4.069, 10.345, 7.748], [7.379, 8.0, 10.506], [2.12, 1.722, 10.958], [7.042, 3.961, 9.888], [7.574, 5.167, 15.609], [3.89, 1.062, 5.405], [5.192, 7.603, 6.193], [5.889, 1.12, 11.064], [1.023, 5.368, 10.514], [3.161, 5.924, 9.319], [1.614, 6.404, 9.387], [2.062, 2.992, 5.758], [9.553, 6.292, 6.167], [6.739, 4.906, 8.566], [4.602, 10.347, 6.202], [10.162, 10.208, 6.635], [0.714, 2.523, 7.945], [4.682, 3.587, 5.321], [3.867, 2.398, 7.664], [10.234, 7.394, 12.094], [2.126, 1.179, 12.482], [0.279, 1.008, 5.838], [8.983, 2.378, 9.312], [8.483, 8.656, 9.493], [3.622, 2.554, 6.044], [1.336, 7.88, 9.956], [4.973, 1.882, 12.13], [5.894, 8.427, 11.111], [6.201, 0.14, 6.37], [4.479, 6.776, 9.037], [3.763, 5.756, 13.923], [0.628, 1.466, 10.363], [4.22, 1.172, 8.69], [3.113, 1.049, 9.88], [7.399, 4.626, 5.433], [4.439, 8.884, 5.495], [8.222, 4.952, 7.88], [5.248, 6.187, 5.398], [5.587, 1.447, 9.478], [1.017, 6.368, 7.874], [5.783, 4.693, 5.816], [9.318, 7.638, 8.503], [3.613, 7.269, 14.552], [1.842, 4.635, 11.782], [5.643, 7.953, 12.628], [1.981, 10.231, 13.239], [1.084, 10.003, 14.561], [8.778, 4.847, 6.333], [5.844, 10.033, 11.219], [7.301, 9.563, 6.873], [8.658, 9.953, 6.094], [2.441, 3.298, 11.128], [1.41, 9.338, 12.03], [10.303, 7.266, 7.258], [7.421, 1.614, 11.256], [10.142, 0.188, 8.189], [4.367, 7.405, 7.564], [8.081, 2.897, 10.552], [7.586, 9.566, 8.475], [0.325, 8.695, 6.605], [10.347, 1.604, 8.956], [0.586, 2.57, 6.33], [8.898, 3.572, 11.825], [6.732, 8.081, 6.47], [9.641, 9.316, 10.438], [4.657, 7.953, 10.154], [8.742, 9.384, 21.665], [5.243, 6.661, 21.864], [1.744, 8.135, 23.25], [5.196, 0.764, 17.877], [3.485, 1.739, 23.673], [10.489, 0.299, 22.143], [5.236, 4.132, 21.667], [10.49, 5.548, 22.15], [6.38, 2.687, 16.128], [5.245, 8.134, 23.254], [6.536, 3.208, 19.206], [3.55, 10.022, 13.686], [6.991, 0.297, 22.151], [2.87, 4.996, 15.058], [6.988, 1.737, 23.679], [1.172, 1.888, 17.227], [10.493, 9.43, 23.617], [1.741, 6.66, 21.862], [8.252, 7.023, 17.605], [8.86, 6.443, 19.486], [1.739, 1.411, 21.858], [2.111, 10.142, 17.94], [8.737, 2.884, 23.254], [4.03, 9.598, 18.202], [3.126, 2.739, 19.4], [0.597, 7.067, 16.656], [7.199, 0.98, 16.337], [8.478, 1.485, 18.043], [1.737, 2.883, 23.251], [6.996, 9.43, 23.627], [6.962, 5.985, 20.066], [8.884, 1.325, 15.172], [3.492, 6.991, 23.673], [5.336, 5.322, 14.023], [3.442, 5.548, 20.048], [5.281, 1.71, 19.597], [0.174, 0.632, 15.919], [6.527, 7.898, 17.088], [10.489, 1.736, 23.675], [3.49, 5.548, 22.148], [8.742, 6.661, 21.863], [1.868, 3.32, 15.893], [1.819, 4.352, 19.492], [8.74, 1.414, 21.861], [1.675, 1.257, 19.189], [10.457, 0.354, 19.954], [3.495, 9.433, 23.625], [10.494, 6.988, 23.678], [0.103, 5.598, 20.004], [5.033, 8.813, 14.338], [5.248, 9.381, 21.668], [5.241, 1.41, 21.865], [6.96, 0.495, 20.042], [8.744, 8.134, 23.251], [6.99, 5.546, 22.152], [3.59, 0.294, 19.958], [6.569, 7.454, 15.064], [3.49, 0.297, 22.148], [6.98, 4.179, 23.628], [1.747, 9.382, 21.664], [4.765, 8.836, 16.431], [5.237, 2.885, 23.253], [9.652, 8.266, 19.405], [8.718, 4.657, 18.263], [8.714, 10.185, 19.034], [8.731, 4.133, 21.67], [6.994, 6.987, 23.679], [1.737, 4.132, 21.668], [5.088, 6.509, 19.527], [10.482, 4.179, 23.624], [3.486, 4.182, 23.625], [1.977, 4.689, 17.532], [0.881, 2.103, 14.599], [2.939, 7.673, 18.219], [4.603, 1.528, 14.073], [5.517, 5.984, 17.651], [6.73, 4.252, 17.361], [0.626, 4.47, 12.834], [9.999, 9.904, 17.339], [3.487, 2.358, 15.446], [0.845, 8.464, 18.187], [0.405, 2.898, 19.588], [7.817, 5.896, 13.149], [9.517, 5.714, 16.469], [2.614, 6.516, 16.517], [8.792, 2.962, 19.55], [7.391, 9.65, 17.414], [10.404, 4.248, 15.45], [9.735, 3.045, 13.871], [9.464, 5.6, 12.039], [5.521, 8.338, 18.949], [6.043, 0.113, 14.786]]}, "structure_after_r2SCAN": {"cell_angstrom": [10.5, 10.5, 29.0], "elements": "O Si O O Si O O O Si O O O Si Si O O Si O O Si Si Si O O O O O O O Si Si O O Si O Si Si O Si O O O O O O O Si O O Si O Si O Si O Si O O O Si O O O Si O O Si Si O O O O O O Hf O O Hf O Hf O Hf O O Hf O O O O O O Hf O O Hf Hf O O Hf O Hf O O O O O O Hf Hf Hf O Hf O Hf Hf O Hf O O O O Hf O O O Hf Hf O O Hf O O O Hf O O Hf O O O Hf O O O O O In O In O O O In O O In In In O O In In O O", "tags": "11101001111001111000000001101101110011010000100011111010011010010000101122212222121121212211212111112211211111222112112211221221122212111222122111111111111111111111", "positions_angstrom": [[2.976, 5.477, 12.175], [0.376, 8.441, 11.13], [5.935, 6.102, 9.228], [5.727, 4.44, 7.409], [6.612, 5.827, 14.099], [9.86, 3.636, 6.009], [4.069, 10.345, 7.748], [7.361, 7.976, 10.462], [2.114, 1.684, 10.89], [6.996, 3.914, 9.848], [7.258, 4.872, 15.269], [3.89, 1.062, 5.405], [5.192, 7.603, 6.193], [5.893, 1.082, 11.104], [0.936, 5.282, 10.366], [3.164, 5.916, 9.315], [1.611, 6.376, 9.366], [2.062, 2.992, 5.758], [9.553, 6.292, 6.167], [6.739, 4.906, 8.566], [4.602, 10.347, 6.202], [10.162, 10.208, 6.635], [0.714, 2.523, 7.945], [4.682, 3.587, 5.321], [3.867, 2.398, 7.664], [10.305, 7.327, 12.111], [2.123, 1.208, 12.422], [0.279, 1.008, 5.838], [8.965, 2.367, 9.264], [8.475, 8.64, 9.484], [3.622, 2.554, 6.044], [1.333, 7.838, 9.95], [5.037, 1.859, 12.202], [5.884, 8.399, 11.044], [6.201, 0.14, 6.37], [4.479, 6.776, 9.037], [3.59, 5.68, 13.656], [0.593, 1.453, 10.367], [4.22, 1.172, 8.69], [3.082, 0.96, 9.832], [7.399, 4.626, 5.433], [4.439, 8.884, 5.495], [8.222, 4.952, 7.88], [5.248, 6.187, 5.398], [5.562, 1.414, 9.522], [1.017, 6.368, 7.874], [5.783, 4.693, 5.816], [9.318, 7.638, 8.503], [3.392, 7.179, 14.272], [1.796, 4.533, 11.57], [5.569, 7.767, 12.48], [2.006, 10.233, 13.121], [1.193, 9.825, 14.456], [8.778, 4.847, 6.333], [5.857, 9.992, 11.281], [7.301, 9.563, 6.873], [8.658, 9.953, 6.094], [2.488, 3.252, 10.905], [1.394, 9.387, 11.908], [10.303, 7.266, 7.258], [7.443, 1.556, 11.214], [10.142, 0.188, 8.189], [4.367, 7.405, 7.564], [8.044, 2.864, 10.494], [7.586, 9.566, 8.475], [0.325, 8.695, 6.605], [10.347, 1.604, 8.956], [0.586, 2.57, 6.33], [8.825, 3.544, 11.776], [6.732, 8.081, 6.47], [9.621, 9.264, 10.456], [4.644, 8.02, 10.063], [8.308, 9.184, 21.32], [4.809, 6.461, 21.519], [1.31, 7.935, 22.905], [4.654, 0.576, 17.59], [3.051, 1.54, 23.328], [10.056, 0.099, 21.798], [4.802, 3.932, 21.322], [10.056, 5.348, 21.805], [6.23, 2.294, 15.702], [4.811, 7.935, 22.909], [6.039, 3.021, 18.793], [3.572, 10.023, 13.484], [6.557, 0.097, 21.806], [2.668, 4.882, 14.745], [6.555, 1.537, 23.334], [0.913, 1.89, 16.998], [10.059, 9.23, 23.272], [1.307, 6.461, 21.517], [7.871, 6.796, 17.264], [8.45, 6.216, 19.124], [1.305, 1.211, 21.513], [1.612, 10.062, 17.46], [8.303, 2.684, 22.91], [3.548, 9.404, 17.86], [2.743, 2.572, 19.128], [0.132, 6.933, 16.172], [7.264, 0.646, 16.056], [8.115, 1.32, 17.854], [1.303, 2.683, 22.906], [6.562, 9.231, 23.282], [6.576, 5.756, 19.731], [8.834, 1.059, 14.889], [3.058, 6.791, 23.328], [5.145, 5.199, 13.716], [2.988, 5.385, 19.701], [4.793, 1.546, 19.252], [0.209, 0.419, 15.772], [6.124, 7.694, 16.879], [10.055, 1.536, 23.33], [3.057, 5.348, 21.804], [8.308, 6.462, 21.518], [1.634, 3.23, 15.575], [1.405, 4.178, 19.132], [8.306, 1.214, 21.516], [1.271, 1.091, 18.914], [10.071, 0.136, 19.632], [3.061, 9.233, 23.28], [10.06, 6.789, 23.333], [-0.307, 5.401, 19.649], [4.886, 8.692, 14.11], [4.814, 9.182, 21.324], [4.807, 1.21, 21.52], [6.519, 0.311, 19.726], [8.31, 7.935, 22.906], [6.556, 5.346, 21.807], [3.084, 0.059, 19.619], [6.32, 7.257, 14.903], [3.056, 0.097, 21.803], [6.546, 3.979, 23.283], [1.313, 9.182, 21.319], [4.434, 8.676, 16.16], [4.803, 2.685, 22.908], [9.193, 8.075, 19.058], [8.32, 4.43, 17.914], [8.272, 9.992, 18.855], [8.297, 3.934, 21.325], [6.56, 6.787, 23.334], [1.303, 3.932, 21.323], [4.696, 6.214, 19.2], [10.048, 3.979, 23.279], [3.052, 3.982, 23.28], [1.592, 4.624, 17.192], [0.701, 1.884, 14.391], [2.36, 7.587, 17.804], [4.749, 1.534, 14.189], [5.157, 5.74, 17.321], [6.333, 3.962, 16.946], [0.66, 4.253, 12.669], [9.501, 9.833, 16.976], [3.277, 2.255, 15.298], [0.308, 8.307, 17.74], [0.003, 2.711, 19.308], [7.718, 5.944, 12.974], [9.138, 5.483, 16.116], [2.168, 6.439, 16.095], [8.395, 2.814, 19.272], [6.99, 9.438, 17.27], [10.111, 4.09, 15.065], [9.51, 2.707, 13.629], [9.525, 5.525, 12.196], [4.974, 8.069, 18.665], [6.04, -0.179, 14.606]]}, "run_times": ["melt and quench of 2 cells with the learned potential PET-MAD, 64 runs (164 atoms): 2,241 to 4,167 s each on 4 vCPUs (AMD EPYC, Intel Xeon).", "r²SCAN relaxation, 127 runs (164 atoms): 98 to 1,196 s each on 16 vCPUs (AMD EPYC, Intel Xeon).", "HSE06 single point, 4 runs (164 atoms): 420 to 508 s each on 16 vCPUs (AMD EPYC)."]}